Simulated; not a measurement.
{"step": "Zr(CH3)2* → Zr(CH2)(CH3)* + H*", "face": "D0₂₃-ZrAl₃(110)", "about": "Part of a network of reactions for the thermal atomic layer deposition of ZrAl3 on itself. The slab was cut from the crystal at rev-vdW-DF2's lattice (a = 4.007, c = 17.296 Å), and is 8.6 Å thick, with its lowest 57% of atoms held and Al outermost. In rev-vdW-DF2 it had the lowest surface energy of 26 endings of 5 low-index faces that aren't polar, each in its smallest cell, at chemical potentials midway between those of the film's equilibria with its two neighbouring solids. In rev-vdW-DF2's tests of this slab with Cl, CO and an adatom, a finer k-mesh than the energies' moved an energy of adsorption by up to 0.03 eV (1.9%), a wider cell (where the site was the same) by 0.01 eV (0.7%), and more held layers by 0.05 eV (3.6%), where the percentages are of those energies' mean size. The film is taken to be this form of the crystal, though it may grow in another, or be amorphous.", "method": "Plane-wave PAW DFT in our DFT code. rev-vdW-DF2 made the structures and vibrations, from starts that learned potentials proposed, and r²SCAN+rVV10, optB88-vdW and RPBE are single points on those structures. optB88-vdW is close kin to rev-vdW-DF2, so their agreement shows little, and RPBE has no dispersion, so it binds large fragments too weakly. A star marks what is adsorbed. Each fragment is alone in its cell on a clean face, where a film that grows is crowded and rough. Energies are electronic, with no zero-point energy unless they say so. The slab is Al66Zr18, with its lowest 48 atoms held, in a cell of 1.47 nm² by 25 Å, with a dipole correction. Its k-mesh is 2×2 shifted for structures and 3×3 shifted for energies, which are extrapolated from a Gaussian smearing of 0.2 eV. Each energy had a search for lower electronic states. rev-vdW-DF2's also tested for a magnet, and the other methods have spin only where it found one. Wavenumbers are with the slab held still, so by the reduced mass the stretch of a bond to one of its atoms is too low, by up to about half where that atom is much the lighter. Reactants and products are each at their lowest found, and apart, from runs that aren't among those timed here. Atoms count as bonded within 1.22 times the sum of their covalent radii plus 0.1 Å, and hollows of different stacking aren't told apart.", "search": "The learned potential PET-MAD began 18 scans and 40 guesses with the bonds half made, and refined the lowest, which it also tried at 24 other places. Another learned potential climbed from 32 copies of the lowest tops. DFT tried 3 of the lowest paths, and a lower one may exist. Moves between sites and conformers are taken to be faster than the step. One calculator jumped between all these structures, which is the likely cause of any warning on its trajectory's energy.", "known_errors": ["Against 15 barriers of small molecules on Ru, Rh, Ir and NiAl, derived from measurements (three are those of functionals that match molecular beams, one of them RPBE), the mean absolute error was 0.41 eV (46% of the mean size) in rev-vdW-DF2, 0.50 (55%) in r²SCAN+rVV10, 0.35 (39%) in optB88-vdW and 0.16 (18%) in RPBE. On average rev-vdW-DF2 put the 7 from the gas 0.56 eV (77%) too low, the 5 splittings on the surface 0.29 eV (31%) too low and the 3 recombinations 0.28 eV (22%) too high. In rev-vdW-DF2, 29 differences between them of over 0.2 eV (0.87 on average) were 58% off, and 86% had the right sign. So rev-vdW-DF2 missed our pass mark (0.2 eV and 25%, with differences under 50% off and 85% right in sign). RPBE met it. Trends between faces are barely tested. No measured case had a halogen, a precursor or a large ligand, or was on Mo or a silicide.", "In all 26 whole reactions that were checked against tabulated enthalpies (of metal halides, carbonyls and RuO₄), all four methods put the way from the gaseous precursor to the film too far uphill, by a mean 1.6 to 1.9 eV a molecule (47% to 57% of the mean size). Their spread doesn't show this error, and how it's shared among the steps is unknown.", "A random 162 steps were searched again on PET-MAD alone, about three times as hard and from another seed. In rev-vdW-DF2 its top was over 0.1 eV lower (about 14% of a typical barrier) in 24, and that much higher in 11. Only 10 of the lower ones were converged saddles that lead to the products, and those were at most 0.5 eV lower.", "As a test of the program alone, VASP made r²SCAN+rVV10 single points on the same structures for 1099 steps of smaller fragments without spin. Its barriers differed from our DFT code's by a mean 0.004 eV (0.6% of their mean size), and by at most 0.03."], "outcome": "The top is a saddle that was converged on DFT's forces, with a negative curvature along its mode. DFT relaxations from its two sides gave the structures before and after it. Those could stop at 0.05 eV/Å, so either may be a shelf and no true minimum.", "top_above_the_reactants_eV": {"rev-vdW-DF2": 0.91, "r²SCAN+rVV10": 0.98, "optB88-vdW": 0.93, "RPBE": 0.97, "range": "0.07 eV, 7% of their mean size (0.07 eV without RPBE)"}, "reaction_energy_eV": {"rev-vdW-DF2": 0.09, "r²SCAN+rVV10": 0.13, "optB88-vdW": 0.1, "RPBE": 0.26, "range": "0.17 eV, 117% of their mean size (0.04 eV without RPBE)", "signs": "agree"}, "rates": {"about": "By transition-state theory, at kT/h over the highest in free energy of the top and the two sides, with no tunnelling, diffusion or count of equivalent paths. Where two fragments meet, a constant is per site, and is to be multiplied by both coverages. The adsorbate's atoms vibrate harmonically on a rigid slab, with imaginary modes and those under 50 cm⁻¹ raised to that, which understates the entropy of what is loosely bound.", "°C": [200, 300, 400], "forward": {"rev-vdW-DF2_zero_point_change_to_the_top_eV": -0.14, "rev-vdW-DF2_prefactor_over_the_top_at_300_°C_per_s": "3.8e+12", "log10_rate_constant_per_s": {"rev-vdW-DF2": [4.3, 5.8, 6.9], "r²SCAN+rVV10": [3.6, 5.2, 6.3], "optB88-vdW": [4.1, 5.6, 6.7], "RPBE": [3.7, 5.3, 6.4], "range": [0.7, 0.6, 0.6], "range_without_RPBE": [0.7, 0.6, 0.6]}}, "backward": {"rev-vdW-DF2_zero_point_change_to_the_top_eV": -0.02, "rev-vdW-DF2_prefactor_over_the_top_at_300_°C_per_s": "1.8e+13", "log10_rate_constant_per_s": {"rev-vdW-DF2": [4.6, 6.2, 7.3], "r²SCAN+rVV10": [4.3, 5.9, 7.0], "optB88-vdW": [4.5, 6.1, 7.2], "RPBE": [5.8, 7.1, 8.1], "range": [1.5, 1.2, 1.1], "range_without_RPBE": [0.3, 0.3, 0.3]}}}, "in_rev-vdW-DF2": {"apart": {"Zr(CH3)2*": "Zr to 5 Al; C to 1 Al (×2)", "Zr(CH2)(CH3)*": "Zr to 5 Al and 1 Zr; C to 2 Al; C to 1 Al", "H*": "H to 2 Al"}, "along_the_path": {"before": {"eV_against_the_top_on_the_structures_mesh": -0.9, "parting_C2–H5_Å": 1.12, "bonded": "Zr to 5 Al; C to 1 Al (×2)"}, "top": {"eV_against_the_top_on_the_structures_mesh": 0.0, "parting_C2–H5_Å": 1.56, "bonded": "Zr to 5 Al and 1 Zr; C to 1 Al (×2); H to 1 Al"}, "after": {"eV_against_the_top_on_the_structures_mesh": -0.48, "parting_C2–H5_Å": 2.83, "bonded": "Zr to 5 Al and 1 Zr; C to 1 Al (×2); H to 1 Al"}}, "at_the_top": {"bonds_to_the_slab_Å": {"Zr1–Al(s)": [2.69, 2.8, 2.87, 2.89, 3.06], "Zr1–Zr(s)": [3.85], "C2–Al(s)": [2.14], "H5–Al(s)": [1.97], "C6–Al(s)": [2.23]}, "own_bonds_Å": {"Zr1–C2": 2.18, "C2–H3": 1.12, "C2–H4": 1.1, "Zr1–H5": 1.95, "Zr1–C6": 2.37, "C6–H7": 1.11, "C6–H8": 1.1, "C6–H9": 1.12}, "bader_charge_e": -0.88, "bader_charges_e": {"Zr1": 1.19, "C2": -0.94, "H3": -0.02, "H4": 0.04, "H5": -0.43, "C6": -0.73, "H7": -0.0, "H8": 0.04, "H9": -0.02}, "work_function_eV": {"clean": 4.21, "with_it": 3.81}, "d_band_centre_of_the_bonded_atoms_when_clean_eV": 1.24, "largest_move_of_a_slab_atom_Å": 0.38, "wavenumbers_cm-1": "1035i 106 109 129 176 184 213 277 282 343 444 487 548 559 643 775 798 1155 1313 1359 1383 1485 2739 2804 2884 2961 3033", "structure_Å": "Zr1 0.00 0.00 1.19; C2 -0.48 1.88 2.18; H3 0.41 1.77 2.86; H4 -1.16 2.62 2.63; H5 -1.63 0.92 1.75; C6 0.42 -2.15 2.09; H7 -0.58 -2.11 2.58; H8 0.73 -3.21 2.17; H9 1.16 -1.62 2.74; Zr(s) -1.96 -1.95 -1.49; Al(s) 0.06 0.04 -1.50; Al(s) -2.53 0.41 0.08; Al(s) -0.33 2.66 0.19; Al(s) 0.63 -2.50 -0.10; Al(s) 2.65 -0.47 -0.27"}}, "run_times": ["a search for a fragment's poses with the learned potential PET-MAD (93 atoms): 774 s on 16 vCPUs (AMD EPYC).", "a search for a step's saddles with the learned potential PET-MAD (93 atoms): 1,171 s on 16 vCPUs (Intel Xeon).", "rev-vdW-DF2 search for a saddle and its ends in our DFT code, with the learned potential PET-MAD choosing the steps (93 atoms): 621 s on 16 vCPUs (AMD EPYC).", "rev-vdW-DF2 relaxation of a slab in our DFT code (84 atoms): 34 s on 16 vCPUs (Intel Xeon).", "rev-vdW-DF2 single point on a slab in our DFT code, with a search for lower electronic states, 3 runs (84 to 93 atoms): 63 to 330 s each on 16 vCPUs (AMD EPYC, Intel Xeon).", "r²SCAN+rVV10 single point on a slab in our DFT code, with a search for lower electronic states, 2 runs (84 to 93 atoms): 99 to 376 s each on 16 vCPUs (AMD EPYC, Intel Xeon).", "optB88-vdW single point on a slab in our DFT code, with a search for lower electronic states, 2 runs (84 to 93 atoms): 42 to 56 s each on 16 vCPUs (AMD EPYC).", "RPBE single point on a slab in our DFT code, with a search for lower electronic states, 2 runs (84 to 93 atoms): 29 to 31 s each on 16 vCPUs (AMD EPYC).", "searches for saddles and their ends with a learned potential, and not DFT (93 atoms): 25 s on one shared H100.", "rev-vdW-DF2 force constants of an adsorbate by finite differences in our DFT code, 2 runs (93 atoms): 328 to 596 s each on 16 vCPUs (AMD EPYC)."]}